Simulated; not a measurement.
{"formula": "HgCdGe2O6", "space_group": "C2/c", "property": "effective masses", "method": {"name": "r²SCAN without spin–orbit coupling or phonons, as the bare bands' conductivity masses, averaged over each edge's carriers at 300 K", "program": "The DFT code and BoltzTraP2 26.3.1", "known_error": "We have no test on bands as narrow as its holes', whose masses depend strongly on the functional, and whose real carriers often hop as small polarons, while in our tests the electrons' masses of 12 semiconductors were 8% off HSE06's."}, "notes": ["A carrier's mass is the harmonic mean over directions.", "The distance to the next band is the least at one k-point, among the states within 0.1 eV of the edge.", "Spin–orbit coupling on its heavy atoms can change the masses markedly.", "Coordinates of k are in the reciprocal axes of the conventional cell.", "The remaining notes are on the crystal's structure and ground state.", "The gap of an oxide of Zn, Cd, In or tetravalent Sn in r²SCAN is often half the real one."], "structure": {"cell": {"a": 10.456, "b": 9.951, "c": 5.617, "beta": 109.03}, "sites": [["Hg", "4e", 0, 0.221, 0.25], ["Cd", "4e", 0, 0.5981, 0.25], ["Ge", "8f", 0.2, 0.0801, 0.7428], ["O", "8f", 0.125, 0.4218, 0.1515], ["O", "8f", 0.124, 0.2341, 0.6247], ["O", "8f", 0.1375, 0.0368, 0.991]], "relaxed_in": "r²SCAN", "starting_structure": "a calculated one from the Alexandria database"}, "values": {"electron_mass_mₑ": 0.36, "electron_masses_by_direction_mₑ": {"at 21° from the normal to the ab plane": 0.27, "along b": 0.42, "at 3° from [10−1]": 0.44}, "electron_density_of_states_mass_mₑ": 0.36, "effective_density_of_conduction_states_at_300_K_per_cm3": 5.5e+18, "conduction_bottom_at": "Γ", "distance_to_the_next_conduction_band_eV": 2.48, "hole_mass_mₑ": 3.9, "hole_masses_by_direction_mₑ": {"at 6° from the normal to the ab plane": 2.3, "at 6° from a": 5.3, "along b": 6.3}, "hole_density_of_states_mass_mₑ": 5.8, "effective_density_of_valence_states_at_300_K_per_cm3": 3.5e+20, "valence_top_at": "near k = (0.06, 0.01, −0.36)", "distance_to_the_next_valence_band_eV": 0.0}, "ground_state": {"method": "r²SCAN", "program": "dft", "energy_above_hull_meV_per_atom": 1, "magnetic_order": "none"}, "run_times": {"this_property": ["r²SCAN single point with band energies, 6 runs (20 atoms, 36 k-points): from 6 s (bands at 60 k-points) to 22 s (bands at 320 k-points) on 16 vCPUs, summing to 70 s.", "r²SCAN single point with band energies (20 atoms, 36 k-points, bands at 1 k-point): 6 s on 4 vCPUs (AMD EPYC).", "BoltzTraP2, band interpolation and Boltzmann transport (20 atoms, 5 bands, 653 irreducible k-points): 26 s on 4 vCPUs (AMD EPYC).", "Together these used 21 vCPU-minutes."]}}